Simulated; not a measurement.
{"formula": "CaScMg6", "space_group": "P-6m2", "property": "surface energy and work function", "of": {"face": "(1 0 -1 1)", "terminations": ["ScMg, with CaMg at 0.61 Å beneath it as cut", "2 Mg, with 2 Mg at 0.67 Å and CaMg at 1.92 Å beneath it as cut"]}, "method": {"name": "r²SCAN on a slab", "program": "dft", "known_error": "In our r²SCAN tests, work functions were 0.2 eV too low on average and up to 0.7 (37 faces of 16 crystals), and five elements' mean surface energies within 21% of measurement; compounds' are untested."}, "notes": ["The surface stress is rough: in our test on one face of a metal, it went from 0.8 to 1.9 N/m with the mesh and the thickness.", "The slab's two sides differ, so its energy and stress are their means, and any pair of numbers is in the order of the terminations.", "The slab is bare and stoichiometric. A learned potential (PET-OMat) chose its cut and starting positions, from which r²SCAN relaxed it, with its middle held. A reconstruction may have been missed, and no other thickness was tried."], "values": {"mean_surface_energy_J_per_m2": 0.88, "work_function_eV": [3.15, 3.51], "mean_tensile_surface_stress_averaged_over_directions_N_per_m": 0.4, "outer_atoms_move_out_from_slab_middle_A": [{"Sc": -0.32, "Mg": -0.26}, {"Mg": -0.1}]}, "structure": {"cell": {"a": 6.632, "c": 5.174}, "sites": [["Ca", "1a", 0, 0, 0], ["Sc", "1d", "1/3", "2/3", 0.5], ["Mg", "3j", 0.4995, 0.5005, 0], ["Mg", "3k", 0.8258, 0.1742, 0.5]], "relaxed_in": "r²SCAN", "starting_structure": "a calculated one, made by putting other elements into a structure from the Materials Project or the Crystallography Open Database and relaxing it with the learned potential PET-OMat", "slab": {"atoms": 24, "thickness_A": 11.5, "surface_cell": {"a": 6.63, "b": 8.41, "gamma": 66.8}}}, "ground_state": {"method": "r²SCAN", "program": "dft", "energy_above_hull_meV_per_atom": 41, "magnetic_order": "none"}, "notes_on_the_results": {"notes": ["The cut breaks 19.5 Mg–Mg (3.20 to 3.47 Å), 9.8 Ca–Mg (3.27 to 3.32 Å) and 9.8 Sc–Mg (3.22 to 3.32 Å) bonds per nm², for the two new faces together.", "Another cut of this face gives 0.87 J/m², as the mean of its two sides."]}, "run_times": {"this_property": ["The learned potential PET-OMat, first guess at the structure, which DFT may not use (8 atoms): 7 s on 4 vCPUs (AMD EPYC).", "The learned potential PET-OMat, screening and relaxations of candidate slabs, 3 runs (at most 112 atoms): from 19 s (1 face) to 3.1 min (12 faces) on 16 vCPUs (AMD EPYC), summing to 4.3 min.", "r²SCAN relaxation in a fixed cell, 5 runs (24 atoms, cell with vacuum, 4 steps): from 22 s to 1.9 min (both of those: 42 k-points) on 16 vCPUs, summing to 3.8 min.", "r²SCAN single point, 5 runs (24 atoms, cell with vacuum): from 25 s to 81 s (both of those: 81 k-points) on 16 vCPUs (Intel Xeon), summing to 4.0 min.", "r²SCAN single point, 3 runs (8 atoms): from 35 s (1,053 k-points) to 2.4 min (1,377 k-points) on 4 vCPUs (Intel Xeon), summing to 4.9 min.", "Together these used 3.6 vCPU-hours.", "These runs were for 5 cuts of its faces together."]}}